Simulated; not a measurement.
{"formula": "Ca3In3Ga8", "space_group": "Immm", "property": "orbital make-up of the electronic states", "method": {"name": "r²SCAN, with Löwdin's projections of the states", "program": "our DFT code", "known_error": "In our tests on 61 crystals, our DFT code and VASP agreed within 0.05 eV on a centre and 1 point on a share nine times in ten, but another choice of orbitals often changes a share by 10 to 60% of itself, and typically moves a centre by 0.1 eV, or by 0.3 for an early metal's d and 0.7 for a metal's p."}, "notes": ["Our DFT code projects the states on free atoms' orbitals, made orthogonal by Löwdin's method, and our own script averages over energy, so counts and shares are approximate.", "A shell's centre is the mean energy of the middle 80% of its filled states, over all its element's atoms, and its marks are the means around their 10% and 90% points. Its count includes its share of the bonds, so a formally empty shell has one too.", "Energies are from the Fermi level, and states are counted down to −17 eV. A shell may have gaps between its marks, so its centre is a mean and needn't be a level. Weight in a distant band can pull a mark far out, and the centre too.", "Densities of states are of both spins, and are converged to about 5%, except beside narrow peaks and in dips. Those at the Fermi level are averaged over about 0.1 eV, so beside a steep edge they take in its tail.", "The rest of the states lies in shells that aren't named, such as most elements' outer s, or in no orbital, as between the atoms. Most metals' empty p shells aren't projected on, so their neighbours' counts and shares take in part of that weight.", "The empty d shell of Ca is projected on for the shares, and not for the counts.", "The d shell of Ca is wide enough to take in part of the neighbours' states, so its weight at the Fermi level can be too high.", "These states are calculated without spin–orbit coupling, which would split In 5p."], "structure": {"cell": {"a": 4.323, "b": 10.157, "c": 13.78}, "sites": [["Ca", "2a", 0, 0, 0], ["Ca", "4i", 0, 0, 0.3112], ["In", "2d", 0.5, 0, 0.5], ["In", "4h", 0, 0.2198, 0.5], ["Ga", "8l", 0, 0.2683, 0.1589], ["Ga", "8l", 0, 0.3765, 0.3346]], "relaxed_in": "r²SCAN", "starting_structure": "a calculated one from the Alexandria database"}, "values": {"filled_shells": {"In 5s": {"electrons_per_atom": 1.2, "centre_eV": -5.27, "lower_mark_eV": -9.2, "upper_mark_eV": -0.9}, "In 5p": {"electrons_per_atom": 2.1, "centre_eV": -3.47, "lower_mark_eV": -8.2, "upper_mark_eV": -0.7}, "Ga 4s": {"electrons_per_atom": 1.1, "centre_eV": -6.5, "lower_mark_eV": -9.9, "upper_mark_eV": -1.9}, "Ga 4p": {"electrons_per_atom": 2.3, "centre_eV": -3.46, "lower_mark_eV": -8.1, "upper_mark_eV": -0.8}}, "states_at_the_fermi_level_per_eV_per_atom": 0.3, "mean_states_per_eV_per_atom_in_ranges_from_the_fermi_level": {"−1.5 to 0 eV": 0.34, "−0.3 to 0 eV": 0.34, "0 to 0.3 eV": 0.3, "0 to 1.5 eV": 0.37}, "shares_at_the_fermi_level_percent": {"Ga 4p": 41, "Ca 3d": 19, "In 5p": 17, "Ga 4s": 10, "In 5s": 8, "the rest": 4}, "states_at_the_fermi_level_per_eV_per_atom_of_its_element": {"Ca 3d": 0.27, "In 5s": 0.11, "In 5p": 0.24, "Ga 4s": 0.055, "Ga 4p": 0.22}}, "ground_state": {"method": "r²SCAN", "program": "our DFT code", "energy_above_hull_meV_per_atom": 42, "magnetic_order": "none"}, "notes_on_the_results": {"notes": ["Within 1.5 eV of the Fermi level the density of states, per eV and atom and averaged over about 0.1 eV, is highest (0.52) at the upper end of that range. Within 1.5 eV of the Fermi level it is lowest (0.29) at +0.25 eV."]}, "run_times": {"this_property": ["Our DFT code, r²SCAN single point with density of states, 2 runs (14 atoms, 9×9×9 k-mesh, 17×17×17 k-mesh for the density of states): 2.4 to 2.6 min each on 16 vCPUs (AMD EPYC).", "Of these, the runs added for the analysis of the shells (methods run: r²SCAN) used 39 vCPU-minutes.", "Of these, the runs added for the analysis of the Fermi level (methods run: r²SCAN) used 42 vCPU-minutes.", "A calculation may also rest on runs that weren't added for it."]}}